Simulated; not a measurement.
{"formula": "Na2Fe(CO3)(PO4)", "space_group": "P2_1/m", "property": "band gap", "method": {"name": "HSE06, without phonons or spin–orbit coupling", "program": "dft", "known_error": "In our tests on 44 magnetic insulators of 3d metals, HSE06 missed the measured gap, mostly an edge of absorption, by 0.7 eV on average, and was usually too wide."}, "notes": ["Whether the gap is direct is judged in the zone of the magnetic cell, which is twice as large as the crystal's primitive cell and folds its bands.", "Excitations within a partly filled d shell can absorb light far below this gap.", "The remaining notes are on the crystal's structure and ground state.", "r²SCAN+U can choose the wrong magnetic order, or give one to a crystal that really has none."], "structure": {"cell": {"a": 5.176, "b": 6.514, "c": 8.914, "beta": 91.1}, "sites": [["Na", "4f", 0.2362, 0.0049, 0.2741], ["Fe", "2e", 0.213, 0.25, 0.8585], ["C", "2e", 0.2745, 0.25, 0.5813], ["P", "2e", 0.7162, 0.25, 0.0732], ["O", "2e", 0.0466, 0.25, 0.6392], ["O", "2e", 0.3163, 0.25, 0.4445], ["O", "2e", 0.4168, 0.25, 0.0502], ["O", "2e", 0.4612, 0.25, 0.6833], ["O", "2e", 0.8412, 0.25, 0.9173], ["O", "4f", 0.2001, 0.5587, 0.8388]], "relaxed_in": "r²SCAN+U (U = 2.5 eV on Fe)", "starting_structure": "a calculated one from the Materials Project"}, "values": {"band_gap_eV": 3.57, "gap_type": "indirect", "least_direct_gap_eV": 3.6, "sizes_of_the_largest_moments_within_atomic_spheres_μB": {"Fe": 4.05}}, "ground_state": {"method": "r²SCAN+U", "program": "dft", "energy_above_hull_meV_per_atom": 3, "band_gap_eV": 2.45, "magnetic_order": "antiferromagnetic"}, "run_times": {"this_property": ["HSE06 single point with band energies (48 atoms, 12 k-points, bands at 4 k-points, spin-polarised): 41 s on 32 vCPUs (AMD EPYC)."]}}